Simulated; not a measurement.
{"material": "amorphous SiO₂/largely crystalline HfO₂ with an oxide layer of Y, at 3.6×10¹⁴ cations/cm²", "family": "thinner and thicker dipole layers between amorphous silica and largely crystalline hafnia", "design": {"dopant": "Y", "codopant": null, "share": 50, "cations": 4}, "added_cations_1e14_per_cm2": {"Y": 3.63}, "method": "Learned potentials made this structure. NEP89 quenched the two films, and PET-MAD relaxed them, and then, with every mass set to 25 u, melted the middle of the stack at 5000 K, held it at 3200 K for 4.5 ps, cooled it to 1400 K in 9 ps and then to 100 K, and relaxed it. r²SCAN at 500 eV (PAW, Γ point, dipole correction) then relaxed it for up to 12 steps, towards 0.12 eV/Å. Atoms tagged 0 stayed where the potentials put them, and those tagged 2 moved as one body. The undoped stacks' and crystalline oxides' values were calculated beforehand in the DFT code, with the same PAW files. A threshold shift is the vacuum step of a blank, which is the same stack with a layer of HfO₂, less this stack's. The blank's layer has as many cations as this one. What HSE06 adds to the blank is taken from a blank with eight. No cell was tested for whether bonds still join the silica to the hafnia.", "check_against_measurements": "At this dose the method failed its check. With La, Al and Y, mean shifts from the blank were 0.165 V off, where predicting no shift gives 0.166, though the three came out in the measured order. From the stack with no layer, which wasn't the check's zero, they were 0.05 V off. The measured values were interpolated or scaled from other doses, and the other elements and quantities are unchecked at this one. Measured with Y alone, in other stacks: −0.14 V for 0.1 nm of its oxide, and −0.22 V for 0.7 nm (Zheng et al., IEEE Transactions on Electron Devices, 2022).", "limits": "There is no silicon channel, gate metal or fixed charge, and the layer was put at the interface by hand. The potentials have no explicit long-range electrostatics. PET-MAD's energies favour large dipoles more than r²SCAN's do, so it probably exaggerates differences between layers. The slab's free faces can set its gap. The melt's height is fixed by an assumed volume for each oxide, which the added thickness mostly repeats.", "note": "This is one small glass. Its step scatters from glass to glass by 0.6 to 1.2 V, depending on the layer, so only the mean of many is a prediction. A state's shares are as the DFT code divides it among the atoms, and another division would give other shares.", "zero_of_the_shifts": "The blank only adds HfO₂ to HfO₂, which should shift nothing, yet its vacuum step lies 0.21 ± 0.05 V from that of the stack with no layer, for an unknown cause. So the zero of these shifts is unsure by about that much, and those from the blank were mostly more negative than the measured ones. This layer's mean shift is negative from the blank and positive from the stack with no layer, so the calculation doesn't show which way it moves a threshold.", "threshold_shift_of_all_cells_V": {"mean": -0.165, "standard_error": 0.071, "cells": 128, "mean_from_the_stack_with_no_layer": 0.048}, "r2SCAN": {"vacuum_step_hafnia_less_silica_eV": -1.119, "slab_gap_eV": 4.302, "highest_filled_state_shares": {"Si": 0.01, "O": 0.94, "Hf": 0.05, "Y": 0.01}, "lowest_empty_state_shares": {"Si": 0.0, "O": 0.41, "Hf": 0.59, "Y": 0.01}, "threshold_shift_V": 0.453, "largest_force_left_eV_per_angstrom": 0.09, "dopants": {"Y": {"effective_coordination_number": 5.35, "oxygen_bond_angstrom": 2.271, "share_of_its_oxygens_on_Si": 0.35, "share_of_its_oxygens_on_Hf": 0.82}}, "Si_O_Si_bridges": 42, "oxygens_on_one_Si": 12, "O_O_bonds": 0}, "structure_from_the_learned_potentials": {"cell_angstrom": [10.5, 10.5, 28.0], "elements": "Si O Si O O O O O O Si O O Si O O O Si O O O Si O O O Si O O O O O Si O Si Si Si Si Si Si O O O O O Si Si O O O Si O O Si O Si Si O O Si O Si O O O O Si O O O O O Si O O O O Hf O O O O Hf O O Hf O Hf Hf O O O O O Hf O Hf O Hf O Hf Hf Hf O Hf O Hf O Hf O Hf O O Hf O O Hf O Hf O O O O O O Hf Hf Hf Hf O O O O Hf O O O O O O O O O Hf O O O Y Y O Y Y O O O O", "tags": "1101011001111011100000001111101011110001110010010010100110011011100100011222211212221212111121121112121222112221121122111211122112222222111122121111111111", "positions_angstrom": [[8.094, 3.162, 16.405], [7.699, 3.447, 12.573], [9.562, 9.841, 6.592], [9.936, 0.122, 10.141], [8.583, 8.67, 5.984], [0.132, 3.355, 12.182], [7.606, 9.876, 14.858], [3.155, 3.699, 8.148], [9.185, 4.072, 5.888], [4.007, 2.547, 13.499], [4.396, 9.102, 10.303], [0.406, 8.879, 11.78], [7.619, 8.109, 9.857], [2.905, 9.26, 7.88], [2.173, 7.787, 9.723], [6.205, 3.58, 10.337], [2.989, 9.144, 9.47], [1.441, 1.63, 7.583], [7.373, 2.01, 6.067], [2.531, 6.176, 7.598], [7.741, 3.559, 6.519], [5.068, 5.57, 7.877], [2.299, 7.861, 5.657], [6.284, 1.317, 8.339], [0.759, 10.262, 10.975], [1.492, 2.814, 9.969], [7.592, 9.61, 10.546], [3.71, 3.186, 14.996], [7.308, 6.812, 14.622], [8.574, 0.166, 7.609], [6.027, 6.674, 13.609], [7.752, 3.458, 8.174], [5.044, 7.95, 11.323], [6.967, 2.553, 9.288], [6.345, 4.038, 11.952], [8.523, 0.397, 10.897], [7.122, 0.737, 7.082], [2.515, 6.272, 5.98], [0.587, 4.054, 7.603], [3.68, 7.098, 11.745], [4.637, 1.076, 13.773], [3.231, 5.399, 9.996], [2.121, 0.061, 5.679], [1.067, 1.28, 6.014], [10.199, 7.375, 11.5], [4.037, 5.784, 5.503], [10.129, 0.573, 5.68], [2.076, 10.315, 10.066], [3.575, 5.255, 8.432], [0.416, 9.106, 7.104], [0.998, 6.331, 11.352], [7.108, 8.424, 6.683], [9.436, 6.922, 12.795], [5.492, 5.781, 6.317], [1.964, 9.177, 6.554], [6.276, 7.377, 10.414], [5.725, 8.122, 12.796], [1.657, 3.068, 8.32], [7.347, 8.009, 8.243], [1.397, 2.528, 11.593], [9.101, 7.486, 10.257], [6.373, 9.893, 6.524], [2.589, 4.265, 17.121], [2.704, 2.78, 12.528], [2.481, 6.612, 10.762], [0.985, 2.749, 5.305], [1.237, 5.369, 5.432], [7.953, 1.753, 10.271], [6.233, 7.219, 6.051], [6.572, 4.59, 5.991], [0.334, 4.105, 6.002], [6.325, 5.608, 12.371], [8.807, 0.722, 12.508], [2.195, 8.158, 20.874], [0.432, 3.225, 22.689], [3.944, 7.044, 21.161], [5.69, 5.638, 20.675], [0.23, 4.428, 17.955], [0.426, 1.563, 19.076], [7.448, 0.418, 22.626], [5.826, 0.284, 18.614], [3.94, 3.229, 22.688], [0.438, 0.416, 22.632], [3.938, 1.794, 21.163], [0.437, 6.846, 18.942], [0.444, 7.042, 21.168], [9.164, 5.626, 18.469], [7.436, 3.227, 22.685], [7.43, 1.53, 19.081], [3.79, 1.615, 18.989], [9.239, 6.919, 16.93], [10.427, 1.675, 14.77], [9.186, 4.377, 22.262], [5.226, 9.283, 16.025], [5.738, 5.644, 18.536], [2.182, 0.381, 20.678], [0.553, 3.087, 16.295], [0.201, 8.119, 15.104], [5.992, 0.501, 15.124], [2.186, 4.376, 22.263], [2.01, 0.336, 18.554], [5.688, 2.909, 20.868], [0.445, 8.338, 17.138], [3.936, 5.668, 22.629], [0.434, 1.791, 21.16], [3.95, 8.477, 22.689], [9.207, 0.486, 18.444], [1.049, 0.966, 12.008], [5.689, 4.378, 22.257], [7.444, 8.477, 22.687], [5.694, 8.161, 20.866], [3.948, 8.271, 17.235], [5.07, 3.942, 17.953], [9.187, 5.637, 20.682], [2.015, 5.605, 18.494], [5.559, 6.954, 17.086], [9.197, 9.63, 22.258], [9.197, 8.159, 20.874], [5.237, 1.179, 16.885], [7.1, 2.223, 15.542], [0.351, 9.589, 18.794], [0.449, 8.474, 22.695], [7.384, 9.667, 18.141], [3.859, 2.633, 17.152], [9.276, 2.619, 13.358], [7.439, 1.793, 21.156], [5.697, 9.626, 22.258], [7.465, 6.627, 19.064], [9.636, 9.894, 16.687], [5.691, 0.384, 20.675], [7.435, 5.67, 22.635], [7.444, 7.044, 21.162], [3.94, 0.418, 22.631], [2.185, 2.905, 20.877], [9.192, 0.384, 20.671], [2.18, 5.633, 20.679], [4.684, 6.264, 14.407], [1.975, 1.728, 16.956], [3.874, 6.58, 18.981], [9.242, 2.22, 17.144], [0.438, 5.666, 22.64], [2.195, 9.627, 22.263], [7.754, 4.389, 17.484], [9.186, 2.912, 20.869], [4.209, 9.477, 18.737], [2.955, 5.347, 15.186], [7.288, 8.224, 16.402], [0.902, 4.652, 15.02], [9.766, 10.021, 14.475], [9.589, 6.146, 14.72], [5.084, 3.426, 12.719], [2.216, 9.431, 17.022], [9.004, 3.89, 15.21], [2.274, 6.873, 16.89]]}, "structure_after_r2SCAN": {"cell_angstrom": [10.5, 10.5, 28.0], "elements": "Si O Si O O O O O O Si O O Si O O O Si O O O Si O O O Si O O O O O Si O Si Si Si Si Si Si O O O O O Si Si O O O Si O O Si O Si Si O O Si O Si O O O O Si O O O O O Si O O O O Hf O O O O Hf O O Hf O Hf Hf O O O O O Hf O Hf O Hf O Hf Hf Hf O Hf O Hf O Hf O Hf O O Hf O O Hf O Hf O O O O O O Hf Hf Hf Hf O O O O Hf O O O O O O O O O Hf O O O Y Y O Y Y O O O O", "tags": "1101011001111011100000001111101011110001110010010010100110011011100100011222211212221212111121121112121222112221121122111211122112222222111122121111111111", "positions_angstrom": [[7.487, 2.777, 16.192], [7.667, 3.662, 12.459], [9.562, 9.841, 6.592], [9.883, 0.082, 10.119], [8.583, 8.67, 5.984], [-0.009, 3.31, 12.034], [7.073, 9.537, 14.611], [3.155, 3.699, 8.148], [9.185, 4.072, 5.888], [3.828, 2.32, 13.322], [4.325, 9.029, 10.229], [0.247, 8.858, 11.824], [7.55, 8.106, 9.844], [2.905, 9.26, 7.88], [1.998, 7.772, 9.652], [6.065, 3.487, 10.267], [2.887, 9.102, 9.461], [1.441, 1.63, 7.583], [7.373, 2.01, 6.067], [2.531, 6.176, 7.598], [7.741, 3.559, 6.519], [5.068, 5.57, 7.877], [2.299, 7.861, 5.657], [6.284, 1.317, 8.339], [0.672, 10.227, 11.009], [1.431, 2.792, 9.914], [7.481, 9.624, 10.475], [3.449, 2.942, 14.802], [6.762, 6.395, 14.482], [8.574, 0.166, 7.609], [5.455, 6.41, 13.508], [7.752, 3.458, 8.174], [4.912, 7.879, 11.268], [6.936, 2.55, 9.253], [6.174, 3.876, 11.888], [8.442, 0.386, 10.802], [7.122, 0.737, 7.082], [2.515, 6.272, 5.98], [0.587, 4.054, 7.603], [3.49, 7.123, 11.653], [4.09, 0.737, 13.522], [3.117, 5.397, 9.968], [2.121, 0.061, 5.679], [1.067, 1.28, 6.014], [10.046, 7.358, 11.46], [4.037, 5.784, 5.503], [10.129, 0.573, 5.68], [2.008, 10.259, 10.125], [3.575, 5.255, 8.432], [0.416, 9.106, 7.104], [0.851, 6.32, 11.34], [7.108, 8.424, 6.683], [9.101, 6.873, 12.617], [5.492, 5.781, 6.317], [1.964, 9.177, 6.554], [6.235, 7.356, 10.445], [5.442, 7.945, 12.805], [1.657, 3.068, 8.32], [7.347, 8.009, 8.243], [1.283, 2.519, 11.509], [9.057, 7.53, 10.152], [6.373, 9.893, 6.524], [1.883, 3.817, 16.782], [2.629, 2.886, 12.351], [2.312, 6.6, 10.694], [0.985, 2.749, 5.305], [1.237, 5.369, 5.432], [7.968, 1.792, 10.217], [6.233, 7.219, 6.051], [6.572, 4.59, 5.991], [0.334, 4.105, 6.002], [5.692, 5.382, 12.235], [8.605, 0.68, 12.413], [1.556, 7.775, 20.562], [-0.207, 2.842, 22.377], [3.305, 6.661, 20.849], [5.051, 5.255, 20.363], [-0.385, 4.052, 17.766], [-0.17, 1.189, 18.749], [6.809, 0.035, 22.314], [5.186, -0.107, 18.321], [3.301, 2.846, 22.375], [-0.2, 0.033, 22.32], [3.299, 1.41, 20.85], [-0.161, 6.464, 18.639], [-0.195, 6.658, 20.855], [8.524, 5.236, 18.192], [6.797, 2.844, 22.373], [6.781, 1.157, 18.77], [3.194, 1.23, 18.702], [8.648, 6.505, 16.645], [9.963, 1.36, 14.639], [8.548, 3.994, 21.95], [4.67, 8.937, 15.775], [5.124, 5.301, 18.244], [1.544, -0.002, 20.365], [-0.012, 2.701, 16.177], [-0.4, 7.78, 14.888], [5.446, 0.126, 14.859], [1.547, 3.993, 21.95], [1.432, -0.081, 18.246], [5.049, 2.526, 20.555], [-0.169, 7.941, 16.896], [3.298, 5.285, 22.316], [-0.205, 1.408, 20.848], [3.312, 8.094, 22.377], [8.582, 0.105, 18.183], [0.965, 0.972, 11.997], [5.05, 3.995, 21.944], [6.805, 8.094, 22.375], [5.056, 7.778, 20.554], [3.343, 7.878, 16.901], [4.333, 3.632, 17.748], [8.548, 5.254, 20.37], [1.406, 5.215, 18.184], [4.986, 6.619, 16.815], [8.558, 9.246, 21.946], [8.559, 7.776, 20.562], [4.653, 0.818, 16.602], [6.504, 1.862, 15.307], [-0.236, 9.209, 18.527], [-0.19, 8.091, 22.382], [6.758, 9.269, 17.94], [3.282, 2.254, 16.874], [9.14, 2.563, 13.235], [6.8, 1.41, 20.844], [5.058, 9.243, 21.945], [6.857, 6.29, 18.759], [8.96, 9.463, 16.473], [5.053, 0.001, 20.363], [6.796, 5.287, 22.322], [6.805, 6.661, 20.85], [3.302, 0.035, 22.319], [1.546, 2.522, 20.565], [8.554, 0.001, 20.359], [1.542, 5.25, 20.367], [4.052, 6.053, 14.226], [1.44, 1.298, 16.664], [3.242, 6.239, 18.666], [8.622, 1.819, 16.922], [-0.201, 5.283, 22.327], [1.557, 9.244, 21.951], [7.095, 3.988, 17.282], [8.547, 2.528, 20.557], [3.534, 9.107, 18.404], [2.329, 4.929, 14.852], [6.76, 7.898, 16.204], [0.276, 4.15, 14.67], [9.218, 9.734, 14.279], [8.974, 5.831, 14.444], [5.188, 2.872, 12.675], [1.589, 9.008, 16.711], [8.459, 3.558, 15.105], [1.675, 6.43, 16.554]]}, "run_times": ["melt and quench of 2 cells with the learned potential PET-MAD, 64 runs (154 atoms): 2,004 to 4,438 s each on 4 vCPUs (AMD EPYC, Intel Xeon).", "r²SCAN relaxation, 128 runs (154 atoms): 98 to 738 s each on 16 vCPUs (AMD EPYC, Intel Xeon).", "HSE06 single point, 4 runs (154 atoms): 364 to 607 s each on 16 vCPUs (AMD EPYC)."]}